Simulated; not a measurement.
{"formula": "Cs3AgPb2Br9", "space_group": "P-3m1", "property": "orbital make-up of the electronic states", "method": {"name": "r²SCAN+rVV10, with Löwdin's projections of the states", "program": "our DFT code", "known_error": "In our tests on 61 crystals, our DFT code and VASP agreed within 0.05 eV on a centre and 1 point on a share nine times in ten, but another choice of orbitals often changes a share by 10 to 60% of itself, and typically moves a centre by 0.1 eV, or by 0.3 for an early metal's d and 0.7 for a metal's p."}, "notes": ["Our DFT code projects the states on free atoms' orbitals, made orthogonal by Löwdin's method, and our own script averages over energy, so counts and shares are approximate.", "A shell's centre is the mean energy of the middle 80% of its filled states, over all its element's atoms, and its marks are the means around their 10% and 90% points. Its count includes its share of the bonds, so a formally empty shell has one too.", "Energies are from the Fermi level, and states are counted down to −12 eV, or −17 for Cs 5p, Pb 6s, Pb 6p and Br 4p. A shell may have gaps between its marks, so its centre is a mean and needn't be a level. Weight in a distant band can pull a mark far out, and the centre too.", "Densities of states are of both spins, and are converged to about 5%, except beside narrow peaks and in dips. Those at the Fermi level are averaged over about 0.1 eV, so beside a steep edge they take in its tail.", "The empty d shell of Cs isn't projected on, though those of Ca, Sr and Ba are. So the other atoms' figures take in part of that weight, and can read up to about a fifth higher than they would beside one of those three.", "The rest of the states lies in shells that aren't named, such as most elements' outer s, or in no orbital, as between the atoms. Most metals' empty p shells aren't projected on, so their neighbours' counts and shares take in part of that weight.", "These states are calculated without spin–orbit coupling, which would split Br 4p, Cs 5p and Pb 6p."], "caution": "The crystal's structure or ground state is in some doubt; see the notes after the results.", "structure": {"cell": {"a": 8.027, "c": 9.845}, "sites": [["Cs", "1a", 0, 0, 0], ["Cs", "2d", "1/3", "2/3", 0.3375], ["Ag", "1b", 0, 0, 0.5], ["Pb", "2d", "1/3", "2/3", 0.8179], ["Br", "3e", 0.5, 0, 0], ["Br", "6i", 0.1606, 0.8394, 0.6597]], "relaxed_in": "r²SCAN+rVV10", "starting_structure": "a calculated one from the Alexandria database"}, "values": {"filled_shells": {"Cs 5p": {"electrons_per_atom": 6.0, "centre_eV": -7.79, "lower_mark_eV": -7.8, "upper_mark_eV": -7.7}, "Ag 4d": {"electrons_per_atom": 9.7, "centre_eV": -3.27, "lower_mark_eV": -4.4, "upper_mark_eV": -1.4}, "Pb 6s": {"electrons_per_atom": 1.9, "centre_eV": -7.09, "lower_mark_eV": -9.7, "upper_mark_eV": -1.2}, "Pb 6p": {"electrons_per_atom": 1.5, "centre_eV": null, "lower_mark_eV": null, "upper_mark_eV": -1.7}, "Br 4p": {"electrons_per_atom": 5.5, "centre_eV": -2.21, "lower_mark_eV": -4.0, "upper_mark_eV": -1.3}}, "states_at_the_fermi_level_per_eV_per_atom": 0.32, "mean_states_per_eV_per_atom_in_ranges_from_the_fermi_level": {"−1.5 to 0 eV": 0.42, "−0.3 to 0 eV": 0.2, "0 to 0.3 eV": 0.22, "0 to 1.5 eV": 0.044}, "shares_at_the_fermi_level_percent": {"Br 4p": 63, "Pb 6s": 16, "Ag 4d": 15, "Pb 6p": 4, "the rest": 2}, "states_at_the_fermi_level_per_eV_per_atom_of_its_element": {"Ag 4d": 0.7, "Pb 6s": 0.38, "Pb 6p": 0.092, "Br 4p": 0.34}}, "ground_state": {"method": "r²SCAN+rVV10", "program": "our DFT code", "energy_above_hull_meV_per_atom": 27, "magnetic_order": "none"}, "notes_on_the_results": {"notes": ["Part of Pb 6p lies far down, among the s bands, which pull its lower mark down to −14.6 eV, and can pull its centre too, which comes out at −5.15 eV, so neither is given as a value.", "Within 1.5 eV of the Fermi level the density of states, per eV and atom and averaged over about 0.1 eV, is highest (1.82) at the lower end of that range. Within 1.5 eV of the Fermi level it is lowest (0.000) at +1.45 eV.", "The remaining notes are on the crystal's structure and ground state.", "The ground state's Fermi level lies about 0.3 eV below a gap of about 2.4 eV, with 1 hole between them for every 15 atoms.", "In our runs, under 1% of the halogen-rich crystals that began from a measured structure were metals without moments. So the real crystal may distort, split its valences or take moments, and have a gap, though HSE06 seldom opened one in such a metal's own structure."]}, "run_times": {"this_property": ["Our DFT code, r²SCAN+rVV10 single point with density of states (15 atoms, 100 k-points, 700-point k-mesh for the density of states): 28 s on 16 vCPUs (AMD EPYC)."]}}